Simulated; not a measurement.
{"formula": "Ru2SnP", "space_group": "Pmmn", "property": "electric field gradients and quadrupole couplings", "method": {"name": "r²SCAN", "program": "dft", "known_error": "In our tests on 74 crystals, 83 quadrupole couplings of various elements lay typically 10% from the measured ones, and within 25% four times in five, though small ones can be far off."}, "notes": ["The gradients are for atoms at rest. Vzz is the tensor's principal value of largest size. A coupling is the size of eQVzz/h, for the isotope's tabulated quadrupole moment Q (Stone, IAEA, INDC(NDS)-0833, 2021).", "Spin–orbit coupling is left out, which can move the gradients at and beside Sn. In our tests it moved some heavy elements' by next to nothing, and Bi's in Bi₂Se₃ by over half."], "caution": "Some of these results are doubtful; see the notes after them.", "values": {"sites": {"Ru": {"Vzz_1e21_V_per_m2": 5.66, "asymmetry": 0.54, "Vzz_axis": "along a", "isotope": "101Ru", "quadrupole_coupling_size_MHz": 62.9, "highest_NQR_line_MHz": 18.0}, "Sn": {"Vzz_1e21_V_per_m2": -16.7, "asymmetry": 0.12}, "P": {"Vzz_1e21_V_per_m2": 2.44, "asymmetry": 0.19}}}, "structure": {"origin_choice": 2, "cell": {"a": 3.464, "b": 5.766, "c": 6.461}, "sites": [["Ru", "4e", 0.25, 0.0067, 0.1873], ["Sn", "2a", 0.25, 0.25, 0.5596], ["P", "2b", 0.25, 0.75, 0.9076]], "relaxed_in": "r²SCAN", "starting_structure": "a guess, made by putting other elements into another crystal's structure, and relaxing or resizing it with learned potentials"}, "ground_state": {"method": "r²SCAN", "program": "dft", "energy_above_hull_meV_per_atom": 0, "magnetic_order": "none"}, "notes_on_the_results": {"notes": ["By Löwdin's projections, Ru's d orbitals hold 7.54 electrons, and dxy + dx²−y² − (dxz + dyz)/2 − dz² is −0.03, with z along the axis of Vzz. These counts move charge from anions to cations, so they compare only between sites with like neighbours, and to about 0.03 electron. A positive imbalance makes Vzz more positive, but uneven p orbitals, which aren't counted, often outweigh it.", "At Sn and P, a coarser mesh of k-points may change the gradient by up to a quarter, or by 0.04 × 10²¹ V/m² where it is small."]}, "run_times": {"this_property": ["r²SCAN single point with electric field gradients, 2 runs (8 atoms): 13 s (1,440 k-points) and 22 s (3,060 k-points) on 16 vCPUs (AMD EPYC).", "r²SCAN single point (8 atoms, 720 k-points): 24 s on 4 vCPUs (AMD EPYC).", "Together these used 11 vCPU-minutes."]}}